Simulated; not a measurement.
{"formula": "RhIrBi6", "space_group": "P-1", "property": "Bader charges", "method": {"name": "r²SCAN+rVV10, with Bader's analysis of the density", "program": "our DFT code", "known_error": "In our tests on over 100 crystals, our DFT code's and VASP's mean charges of an element differed by 0.01 e in the median, and by about 0.3 e at most, in perchlorates, where our DFT code's match a calculation with all the electrons."}, "notes": ["Sites are numbered by element in the order of the structure's list, and are given only where an element's atoms differ by 0.05 e or more.", "A Bader charge is not an oxidation state: in a salt it's usually smaller, and in an alloy it also counts how the atoms share the space.", "Our own script averages the atoms' charges, and gives any maximum of the density on a bond between two like atoms of a non-metal or metalloid to those atoms.", "Electrons between the atoms, as in an electride, count as an atom's unless the density has a maximum there.", "The values leave out spin–orbit coupling."], "caution": "The crystal's structure or ground state is in some doubt; see the notes after the results.", "values": {"mean_charges_e": {"Rh": -0.54, "Ir": -0.82, "Bi": 0.23}, "charges_of_unlike_sites_e": {"Bi1": 0.26, "Bi2": 0.22, "Bi3": 0.2}, "mean_basin_volumes_Å3": {"Rh": 20.6, "Ir": 23.5, "Bi": 28.7}}, "structure": {"cell": {"a": 5.679, "b": 6.627, "c": 6.957, "alpha": 72.22, "beta": 67.17, "gamma": 65.51}, "sites": [["Rh", "1a", 0, 0, 0], ["Ir", "1h", 0.5, 0.5, 0.5], ["Bi", "2i", 0.064, 0.4025, 0.8058], ["Bi", "2i", 0.2297, 0.9138, 0.3118], ["Bi", "2i", 0.4905, 0.7335, 0.7696]], "relaxed_in": "r²SCAN+rVV10", "starting_structure": "a calculated one from the Alexandria database"}, "ground_state": {"method": "r²SCAN+rVV10", "program": "our DFT code", "energy_above_hull_meV_per_atom": 102, "magnetic_order": "none"}, "notes_on_the_results": {"notes": ["The remaining notes are on the crystal's structure and ground state.", "The crystal lies 102 meV per atom above another structure of this formula, one from Alexandria in space group C2/m."]}, "run_times": {"this_property": ["Our DFT code, r²SCAN+rVV10 single point with Bader charges (8 atoms, 432 k-points): 14 s on 16 vCPUs (AMD EPYC)."]}}